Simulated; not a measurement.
{"formula": "YCuGa3", "space_group": "I4mm", "property": "electric field gradients and quadrupole couplings", "method": {"name": "r²SCAN", "program": "dft", "known_error": "In our tests on 74 crystals, 83 quadrupole couplings of various elements lay typically 10% from the measured ones, and within 25% four times in five, though small ones can be far off."}, "notes": ["The gradients are for atoms at rest. Vzz is the tensor's principal value of largest size. A coupling is the size of eQVzz/h, for the isotope's tabulated quadrupole moment Q (Stone, IAEA, INDC(NDS)-0833, 2021). A site's number counts its element's sites in the structure's order."], "caution": "Some of these results are doubtful; see the notes after them.", "structure": {"cell": {"a": 4.073, "c": 10.588}, "sites": [["Y", "2a", 0, 0, 0], ["Cu", "2a", 0, 0, 0.374], ["Ga", "2a", 0, 0, 0.5943], ["Ga", "4b", 0, 0.5, 0.2501]], "relaxed_in": "r²SCAN", "starting_structure": "a calculated one from the Alexandria database"}, "values": {"sites": {"Y": {"Vzz_1e21_V_per_m2": 4.58, "asymmetry": 0.0}, "Cu": {"Vzz_1e21_V_per_m2": -1.29, "asymmetry": 0.0, "Vzz_axis": "along c (towards a neighbouring Ga)", "isotope": "63Cu", "quadrupole_coupling_size_MHz": 6.89, "highest_NQR_line_MHz": 3.44}, "Ga1": {"Vzz_1e21_V_per_m2": -3.06, "asymmetry": 0.0, "isotope": "69Ga", "quadrupole_coupling_size_MHz": 12.7, "highest_NQR_line_MHz": 6.33}, "Ga2": {"Vzz_1e21_V_per_m2": 5.62, "asymmetry": 0.79, "isotope": "69Ga", "quadrupole_coupling_size_MHz": 23.3, "highest_NQR_line_MHz": 12.8}}}, "ground_state": {"method": "r²SCAN", "program": "dft", "energy_above_hull_meV_per_atom": 0, "magnetic_order": "none"}, "notes_on_the_results": {"notes": ["By Löwdin's projections, Cu's d orbitals hold 9.68 electrons, and dxy + dx²−y² − (dxz + dyz)/2 − dz² is 0.00, with z along the axis of Vzz. These counts move charge from anions to cations, so they compare only between sites with like neighbours, and to about 0.03 electron. A positive imbalance makes Vzz more positive, but uneven p orbitals, which aren't counted, often outweigh it.", "At Y, Ga1 and Ga2, a coarser mesh of k-points may change the gradient by up to a quarter, or by 0.04 × 10²¹ V/m² where it is small."]}, "run_times": {"this_property": ["r²SCAN single point with electric field gradients, 2 runs (5 atoms): 25 s (2,048 k-points) and 41 s (4,608 k-points) on 4 vCPUs (AMD EPYC).", "r²SCAN single point (5 atoms, 972 k-points): 20 s on 4 vCPUs (AMD EPYC).", "Together these used 5.7 vCPU-minutes."]}}